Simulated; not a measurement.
{"formula": "SrPd3Ag2", "space_group": "P6/mmm", "property": "electron–phonon coupling and superconductivity", "method": {"name": "Harmonic phonons and their coupling to the electrons by linear response in r²SCAN, without spin–orbit coupling, and then the isotropic Eliashberg equations, with an assumed μ* of 0.13, the conventional value (arXiv:cond-mat/9604124), which we take at the phonons' root mean square energy", "program": "dft", "known_error": "In our tests on 39 superconductors it gave 0.3 to 5.5 times the measured transition temperature, and typically 1.3 times, on 20 its λ was typically 1.5 times the value inferred from experiment, and a few metals that hardly superconduct, or don't, got transitions of up to 12 K."}, "notes": ["The mesh of phonons stands for a supercell 11 Å wide. The electrons' smearing of 0.4 eV, with which the phonons were calculated, can hide a weak charge-density wave. For the sums over the Fermi surface, the phonons and their coupling were interpolated onto a much denser mesh.", "A transition temperature of zero means that none was found down to 0.1 K."], "caution": "Some of these results are doubtful; see the notes after them.", "values": {"electron_phonon_coupling_lambda": 0.23, "lambda_by_the_element_that_moves": {"Sr": 0.04, "Pd": 0.14, "Ag": 0.05}, "three_lowest_branches_share_of_lambda_percent": 44, "most_strongly_coupled_share_of_the_zone_that_gives_half_of_lambda_percent": 34, "superconducting_temperature_K": 0.0, "superconducting_temperature_at_other_mu_star_K": {"0.10": 0, "0.16": 0}, "superconducting_temperature_anisotropic_K": 0.0, "sommerfeld_coefficient_with_phonon_enhancement_mJ_per_K2_per_mol_of_formula_units": 5.8, "states_of_both_spins_at_fermi_level_per_eV_per_atom": 0.34, "plasma_energy_eV": 4.4, "root_mean_square_fermi_speed_1e6_m_per_s": 0.65, "coupling_weighted_logarithmic_mean_phonon_energy_meV": 8.0, "coupling_weighted_root_mean_square_phonon_energy_meV": 10, "lambda_times_mean_square_phonon_energy_meV2": 24, "phonon_energy_below_which_half_of_lambda_lies_meV": 7.1, "highest_phonon_energy_meV": 30}, "structure": {"cell": {"a": 5.519, "c": 4.461}, "sites": [["Sr", "1a", 0, 0, 0], ["Pd", "3g", 0.5, 0, 0.5], ["Ag", "2c", "1/3", "2/3", 0]], "relaxed_in": "r²SCAN", "starting_structure": "a calculated one from the Open Quantum Materials Database"}, "ground_state": {"method": "r²SCAN", "program": "dft", "energy_above_hull_meV_per_atom": 16, "magnetic_order": "none"}, "notes_on_the_results": {"notes": ["With an eighth of the points on the mesh for the Fermi surface, λ comes out 3% lower. The full mesh's density of states is within 3% of the converged one. The phonons' own mesh wasn't refined. At q = (0, 0, 0.5) and q = (0.5, 0, 0.5) in the reciprocal axes of the cell that is given, where a distortion would double the primitive cell, the phonons are merely interpolated, so an instability there could be missed."]}, "run_times": {"this_property": ["r²SCAN single point, 2 runs (6 atoms): 6 s (80 k-points) and 15 s (891 k-points) on 4 vCPUs (Intel Xeon).", "r²SCAN relaxation (6 atoms, 441 k-points, 3 steps): 14 s on 4 vCPUs (Intel Xeon).", "r²SCAN DFPT electron–phonon coupling with its ground state, Boltzmann resistivity and Eliashberg equations (6 atoms, 324 k-points, 12-point q-mesh, 6,144-point fine k- and q-mesh): 15 min on 16 vCPUs (Intel Xeon).", "Together these used 3.9 vCPU-hours."]}}